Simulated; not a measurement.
{"formula": "C32H28N4NiO8", "space_group": "P-1", "property": "Bader charges", "method": {"name": "r²SCAN+rVV10, with Bader's analysis of the density", "program": "our DFT code", "known_error": "In our tests on over 100 crystals, our DFT code's and VASP's mean charges of an element differed by 0.01 e in the median, and by about 0.3 e at most, in perchlorates, where our DFT code's match a calculation with all the electrons."}, "notes": ["Sites are numbered by element in the order of the structure's list, and are given only where an element's atoms differ by 0.05 e or more.", "A Bader charge is not an oxidation state: in a salt it's usually smaller, and in an alloy it also counts how the atoms share the space.", "Our own script averages the atoms' charges, and gives any maximum of the density on a bond between two like atoms of a non-metal or metalloid to those atoms.", "The remaining notes are on the crystal's structure and ground state.", "Without a U, the gap in r²SCAN+rVV10 of a compound with moments on an open d shell can be several times too narrow.", "r²SCAN+rVV10 can choose the wrong magnetic order, or give one to a crystal that really has none."], "caution": "The crystal's structure or ground state is in some doubt; see the notes after the results.", "structure": {"cell": {"a": 7.457, "b": 10.567, "c": 10.661, "alpha": 61.64, "beta": 88.8, "gamma": 74.69}, "sites": [["N", "2i", 0.0626, 0.697, 0.6409], ["N", "2i", 0.1126, 0.1697, 0.8667], ["H", "2i", 0.0817, 0.3781, 0.4606], ["H", "2i", 0.0641, 0.7163, 0.7264], ["H", "2i", 0.139, 0.664, 0.2084], ["H", "2i", 0.0755, 0.9441, 0.6506], ["H", "2i", 0.1561, 0.3977, 0.2953], ["H", "2i", 0.1711, 0.8852, 0.2617], ["H", "2i", 0.1807, 0.4695, 0.0111], ["H", "2i", 0.1244, 0.0632, 0.1654], ["H", "2i", 0.2525, 0.1105, 0.6471], ["H", "2i", 0.3545, 0.4822, 0.6834], ["H", "2i", 0.3742, 0.0175, 0.9306], ["H", "2i", 0.4587, 0.2504, 0.0729], ["H", "2i", 0.4713, 0.7922, 0.4185], ["H", "2i", 0.4574, 0.7882, 0.1839], ["Ni", "1a", 0, 0, 0], ["C", "2i", 0.0332, 0.4086, 0.351], ["C", "2i", 0.0118, 0.3138, 0.7936], ["C", "2i", 0.0913, 0.431, 0.7252], ["C", "2i", 0.1588, 0.7574, 0.5307], ["C", "2i", 0.1773, 0.7543, 0.9336], ["C", "2i", 0.2036, 0.9464, 0.6012], ["C", "2i", 0.2649, 0.8562, 0.5355], ["C", "2i", 0.2856, 0.3947, 0.7325], ["C", "2i", 0.2995, 0.1359, 0.8717], ["C", "2i", 0.3023, 0.0396, 0.5989], ["C", "2i", 0.3207, 0.4825, 0.0063], ["C", "2i", 0.3442, 0.6233, 0.9654], ["C", "2i", 0.3911, 0.245, 0.806], ["C", "2i", 0.4258, 0.8608, 0.4696], ["C", "2i", 0.4684, 0.0459, 0.5329], ["C", "2i", 0.4757, 0.3599, 0.0409], ["O", "2i", 0.0247, 0.7616, 0.8775], ["O", "2i", 0.1804, 0.9664, 0.1668], ["O", "2i", 0.1626, 0.731, 0.4285], ["O", "2i", 0.2023, 0.8481, 0.9681]], "relaxed_in": "r²SCAN+rVV10", "starting_structure": "a measured one from the Crystallography Open Database"}, "values": {"mean_charges_e": {"N": -1.32, "H": 0.19, "Ni": 1.33, "C": 0.27, "O": -1.26}, "charges_of_unlike_sites_e": {"H1": 0.08, "H2": 0.5, "H3": 0.08, "H4": 0.07, "H5": 0.05, "H6": 0.63, "H7": 0.07, "H8": 0.63, "H9": 0.07, "H10": 0.07, "H11": 0.11, "H12": 0.07, "H13": 0.08, "H14": 0.12, "C1": 0.39, "C2": 0.56, "C3": -0.01, "C4": 1.5, "C5": 1.71, "C6": -0.04, "C7": -0.04, "C8": -0.03, "C9": 0.51, "C10": -0.02, "C11": -0.04, "C12": -0.04, "C13": -0.03, "C14": -0.03, "C15": -0.01, "C16": -0.02}, "mean_basin_volumes_Å3": {"N": 12.7, "H": 5.4, "Ni": 8.8, "C": 9.9, "O": 16.4}}, "ground_state": {"method": "r²SCAN+rVV10", "program": "our DFT code", "energy_above_hull_meV_per_atom": 162, "magnetic_order": "ferromagnetic", "kind_of_order_is_decided_in_this_method": false}, "notes_on_the_results": {"notes": ["The basins leave out 7% of the cell, where the density is under 0.001 electrons per bohr³.", "The remaining notes are on the crystal's structure and ground state.", "Its volume ends 6% smaller than in the measured structure from which it began. The calculation leaves out thermal and zero-point expansion.", "The magnetic order is undecided, since the lowest states are too close to rank with confidence. The spins lie 7.5 Å or more apart and hardly couple, so they would be paramagnetic at all but the lowest temperatures."]}, "run_times": {"this_property": ["Our DFT code, r²SCAN+rVV10 single point with Bader charges (73 atoms, 64 k-points, spin-polarised): 2.5 min on 16 vCPUs (AMD EPYC)."]}}